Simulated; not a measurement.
{"formula": "MgHfCuIn", "space_group": "P4mm", "property": "electric field gradients and quadrupole couplings", "method": {"name": "r²SCAN", "program": "dft", "known_error": "In our tests on 74 crystals, none a known magnet or with a U, 83 quadrupole couplings lay typically 10% from the measured ones, but small ones can be far off, and in four salts with nearly degenerate d orbitals Fe's Mössbauer splittings were mostly 1.6 to 3 times too large."}, "notes": ["The gradients are for atoms at rest. Vzz is the tensor's principal value of largest size. A coupling is the size of eQVzz/h, for the isotope's tabulated quadrupole moment Q (Stone, IAEA, INDC(NDS)-0833, 2021).", "Spin–orbit coupling is left out, which can move the gradients at and beside Hf and In. In our tests it moved some heavy elements' by next to nothing, and Bi's in Bi₂Se₃ by over half.", "The gradients are those of the magnetic state, whose order, uneven filling of the orbitals or slight distortion can give a site a gradient or an asymmetry that the structure's symmetry forbids. Where it makes a site's atoms differ, the largest is given. An NQR line leaves out the hyperfine field of that order, which would split it."], "caution": "Some of these results are doubtful; see the notes after them.", "structure": {"cell": {"a": 3.123, "c": 7.719}, "sites": [["Mg", "1a", 0, 0, 0], ["Hf", "1a", 0, 0, 0.4219], ["Cu", "1b", 0.5, 0.5, 0.2071], ["In", "1b", 0.5, 0.5, 0.7105]], "relaxed_in": "r²SCAN", "starting_structure": "a calculated one from the Alexandria database"}, "values": {"sites": {"Mg": {"Vzz_1e21_V_per_m2": -0.11, "asymmetry": 0.0, "isotope": "25Mg", "quadrupole_coupling_size_MHz": 0.53, "highest_NQR_line_MHz": 0.159}, "Hf": {"Vzz_1e21_V_per_m2": 10.2, "asymmetry": 0.0, "isotope": "177Hf", "quadrupole_coupling_size_MHz": 834, "highest_NQR_line_MHz": 179}, "Cu": {"Vzz_1e21_V_per_m2": 1.04, "asymmetry": 0.0, "Vzz_axis": "along c", "isotope": "63Cu", "quadrupole_coupling_size_MHz": 5.55, "highest_NQR_line_MHz": 2.77}, "In": {"Vzz_1e21_V_per_m2": -7.07, "asymmetry": 0.0, "isotope": "115In", "quadrupole_coupling_size_MHz": 132, "highest_NQR_line_MHz": 22.0}}}, "ground_state": {"method": "r²SCAN", "program": "dft", "energy_above_hull_meV_per_atom": 74, "magnetic_order": "ferromagnetic", "kind_of_order_is_decided_in_this_method": false}, "notes_on_the_results": {"notes": ["By Löwdin's projections, Cu's d orbitals hold 9.73 electrons, and dxy + dx²−y² − (dxz + dyz)/2 − dz² is 0.00, with z along the axis of Vzz. These counts move charge from anions to cations, so they compare only between sites with like neighbours, and to about 0.03 electron. A positive imbalance makes Vzz more positive, but uneven p orbitals, which aren't counted, often outweigh it.", "At Mg, Hf and In, a coarser mesh of k-points may change the gradient by up to a quarter, or by 0.04 × 10²¹ V/m² where it is small.", "The remaining notes are on the crystal's structure and ground state.", "The magnetic order is undecided, since the lowest states are too close to rank with confidence. DFT often gives a metal weak moments that the real one lacks, so this one's may not be real."]}, "run_times": {"this_property": ["r²SCAN single point with electric field gradients, 2 runs (4 atoms, spin-polarised): 81 s (5,054 k-points) and 4.5 min (12,960 k-points) on 16 vCPUs (AMD EPYC).", "r²SCAN single point (4 atoms, 2,700 k-points, spin-polarised): 2.4 min on 4 vCPUs (AMD EPYC).", "Together these used 1.7 vCPU-hours."]}}